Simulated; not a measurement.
{"formula": "Ni2IrZn6", "space_group": "P-3m1", "property": "relaxed structure and formation energy", "method": {"name": "r²SCAN", "program": "dft", "known_error": "On alloys and other crystals with few anions or none in our tests, it missed measured formation enthalpies by 0.05 eV per atom and volumes by 1.5% on average. Its competing phases and elements may have used any of our builds. Put on one zero, their energies agreed within 0.13 meV per atom in nine of ten, but about one magnetic run in fifty ended in another state."}, "notes": ["A learned potential took the relaxation's first steps, and DFT finished it. No distortion of lower symmetry was looked for, except any that an order of spins or orbitals brings, so the crystal may be unstable against one.", "The values with spin–orbit coupling rest on a further run, with no atom moved. All the others leave it out.", "The hull is built from a list of measured and predicted phases of these elements, in the same method. Most of those were relaxed by a learned potential and then loosely by DFT, which in a few left the potential's cell as it was.", "In our tests the cohesive energies of 22 transition metals missed by 0.4 eV per atom on average, and a compound carries its elements' errors in proportion.", "The states at the Fermi level are averaged over about 0.1 eV.", "A label such as Zn1 counts that element's sites, in the structure's order.", "The formation energy is relative to ferromagnetic fcc Ni, fcc Ir and hcp Zn.", "Our list of phases has no other structure of this formula, so none was compared."], "caution": "Some of these results are doubtful; see the notes after them.", "structure": {"cell": {"a": 4.151, "c": 7.739}, "sites": [["Ni", "2d", "1/3", "2/3", 0.2258], ["Ir", "1a", 0, 0, 0], ["Zn", "2c", 0, 0, 0.3241], ["Zn", "2d", "1/3", "2/3", 0.5549], ["Zn", "2d", "1/3", "2/3", 0.8899]], "relaxed_in": "r²SCAN", "before_relaxation": {"source": "a calculated one from the Alexandria database", "space_group": "P-3m1", "cell": {"a": 4.203, "c": 7.912}, "sites": [["Ni", "2d", "1/3", "2/3", 0.2274], ["Ir", "1a", 0, 0, 0], ["Zn", "2c", 0, 0, 0.3212], ["Zn", "2d", "1/3", "2/3", 0.5552], ["Zn", "2d", "1/3", "2/3", 0.8913]]}}, "values": {"formation_energy_eV_per_atom": -0.16, "energy_above_hull_meV_per_atom": 93, "cohesive_energy_eV_per_atom": 2.97, "band_gap_eV": 0.0, "states_at_fermi_level_per_eV_per_atom": 0.45, "unenhanced_sommerfeld_coefficient_mJ_per_K2_per_mol_of_atoms": 1.05, "density_g_per_cm3": 10.09, "volume_Å3_per_atom": 12.83, "magnetic_order": "none", "formation_energy_with_spin_orbit_eV_per_atom": -0.155, "band_gap_with_spin_orbit_eV": 0.0, "states_at_fermi_level_with_spin_orbit_per_eV_per_atom": 0.45, "dimensions_of_bonding": 3, "is_polar": false, "nearest_neighbours_Å": {"Ir–Zn": 2.51, "Ni–Zn": 2.51, "Zn–Zn": 2.54}, "neighbours": {"Ni": "11 Zn (8 at 2.51 to 2.60 and 3 at 2.94 Å) and 3 Ir at 2.97 Å", "Ir": "8 Zn (2 at 2.51 and 6 at 2.54 Å) and 6 Ni at 2.97 Å", "Zn1": "1 Ir at 2.51 Å, 3 Ni at 2.51 Å and 10 Zn at 2.57 to 2.99 Å", "Zn2": "10 Zn (7 at 2.54 to 2.59 and 3 at 2.99 Å) and 4 Ni (1 at 2.55 and 3 at 2.94 Å)", "Zn3": "3 Ir at 2.54 Å, 4 Ni (3 at 2.56 and 1 at 2.60 Å) and 7 Zn (1 at 2.59, 3 at 2.91 and 3 at 2.94 Å)"}, "lowest_mixture_of_other_formulas": [{"formula": "Ni16Zn53", "space_group": "Cmce", "share_of_atoms": 0.363, "formation_energy_eV_per_atom": -0.201, "structure_is_from": "the Materials Project"}, {"formula": "Ir4Zn9", "space_group": "I4/mmm", "share_of_atoms": 0.361, "formation_energy_eV_per_atom": -0.305, "structure_is_from": "our own calculations"}, {"formula": "NiZn", "space_group": "P4/mmm", "share_of_atoms": 0.276, "formation_energy_eV_per_atom": -0.254, "structure_is_from": "the Materials Project"}], "energy_above_that_mixture_meV_per_atom": 93}, "notes_on_the_results": {"notes": ["In a separate calculation of its elastic constants at 0 K, a strain lowered the structure's energy, so it came out mechanically unstable. These values are for it undistorted.", "No lower state came from starting with parallel or opposed spins."]}, "run_times": {"relaxation_and_ground_state": ["The learned potential PET-OMat, first guess at the structure, which DFT may not use (9 atoms): 12 s on 4 vCPUs (AMD EPYC).", "r²SCAN single point, 9 runs (9 atoms): from 9 s (375 k-points, light settings) to 45 s (375 k-points, spin-polarised, light settings) on 4 vCPUs (Intel Xeon), summing to 2.9 min.", "r²SCAN single point, 4 runs (18 atoms, spin-polarised, light settings): from 7 s (225 k-points) to 47 s (250 k-points) on 16 vCPUs, summing to 81 s.", "r²SCAN relaxation, 2 runs (9 atoms): 12 s (375 k-points, 6 steps) and 12 s (972 k-points, 5 steps) on 16 vCPUs (Intel Xeon).", "r²SCAN single point with band energies (9 atoms, 450 k-points, bands at 238 k-points): 12 s on 16 vCPUs (Intel Xeon).", "r²SCAN single point with density of states (9 atoms, 196 k-points, 1,568-point k-mesh for the density of states): 26 s on 4 vCPUs (Intel Xeon).", "r²SCAN+SOC single point with density of states (9 atoms, 196 k-points, 1,568-point k-mesh for the density of states): 12 s on 16 vCPUs (AMD EPYC).", "Together these used 48 vCPU-minutes."]}}